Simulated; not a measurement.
{"formula": "Cs2LiCaBr5", "space_group": "Cmc2_1", "property": "electric field gradients and quadrupole couplings", "method": {"name": "r²SCAN+rVV10", "program": "dft", "known_error": "In our tests on 74 crystals, 83 quadrupole couplings of various elements lay typically 10% from the measured ones, and within 25% four times in five, though small ones can be far off."}, "notes": ["The gradients are for atoms at rest. Vzz is the tensor's principal value of largest size. A coupling is the size of eQVzz/h, for the isotope's tabulated quadrupole moment Q (Stone, IAEA, INDC(NDS)-0833, 2021). A site's number counts its element's sites in the structure's order.", "The remaining notes are on the crystal's structure and ground state.", "The gap of a halide in r²SCAN+rVV10 is typically 25 to 35% too narrow, by our tests."], "caution": "Some of these results are doubtful; see the notes after them.", "structure": {"cell": {"a": 4.429, "b": 20.449, "c": 14.172}, "sites": [["Cs", "4a", 0, 0.1076, 0], ["Cs", "4a", 0, 0.1284, 0.3779], ["Li", "4a", 0, 0.4361, 0.2361], ["Ca", "4a", 0, 0.2079, 0.669], ["Br", "4a", 0, 0.0665, 0.6439], ["Br", "4a", 0, 0.2837, 0.0349], ["Br", "4a", 0, 0.3119, 0.3047], ["Br", "4a", 0, 0.3447, 0.6859], ["Br", "4a", 0, 0.4972, 0.383]], "relaxed_in": "r²SCAN+rVV10", "starting_structure": "a calculated one from the Alexandria database"}, "values": {"sites": {"Cs1": {"Vzz_1e21_V_per_m2": -8.32, "asymmetry": 0.25, "isotope": "133Cs", "quadrupole_coupling_size_MHz": 0.69, "highest_NQR_line_MHz": 0.147}, "Cs2": {"Vzz_1e21_V_per_m2": -1.41, "asymmetry": 0.3, "isotope": "133Cs", "quadrupole_coupling_size_MHz": 0.117, "highest_NQR_line_MHz": 0.025}, "Li": {"Vzz_1e21_V_per_m2": 0.105, "asymmetry": 0.58, "isotope": "7Li", "quadrupole_coupling_size_MHz": 0.102, "highest_NQR_line_MHz": 0.054}, "Ca": {"Vzz_1e21_V_per_m2": -1.56, "asymmetry": 0.99, "isotope": "43Ca", "quadrupole_coupling_size_MHz": 1.54, "highest_NQR_line_MHz": 0.295}, "Br1": {"Vzz_1e21_V_per_m2": -4.88, "asymmetry": 0.12, "Vzz_axis": "at 60° to its shortest bond (to Li)", "isotope": "79Br", "quadrupole_coupling_size_MHz": 36.4, "highest_NQR_line_MHz": 18.3}, "Br2": {"Vzz_1e21_V_per_m2": -7.16, "asymmetry": 0.82, "Vzz_axis": "at 90° to its shortest bond (to Ca)", "isotope": "79Br", "quadrupole_coupling_size_MHz": 53.4, "highest_NQR_line_MHz": 29.6}, "Br3": {"Vzz_1e21_V_per_m2": 3.88, "asymmetry": 0.76, "Vzz_axis": "along a", "isotope": "79Br", "quadrupole_coupling_size_MHz": 29.0, "highest_NQR_line_MHz": 15.8}, "Br4": {"Vzz_1e21_V_per_m2": 4.99, "asymmetry": 0.67, "Vzz_axis": "at 15° to its shortest bond (to Ca)", "isotope": "79Br", "quadrupole_coupling_size_MHz": 37.2, "highest_NQR_line_MHz": 19.9}, "Br5": {"Vzz_1e21_V_per_m2": 4.7, "asymmetry": 0.44, "Vzz_axis": "towards a neighbouring Li", "isotope": "79Br", "quadrupole_coupling_size_MHz": 35.1, "highest_NQR_line_MHz": 18.1}}}, "ground_state": {"method": "r²SCAN+rVV10", "program": "dft", "energy_above_hull_meV_per_atom": 24, "magnetic_order": "none"}, "notes_on_the_results": {"notes": ["By Löwdin's projections, Br1's p orbital along the axis of Vzz holds 1.89 electrons, and the two across it 1.86 each on average; Br2's p orbital along the axis of Vzz holds 1.84 electrons, and the two across it 1.81 each on average; Br4's p orbital along the axis of Vzz holds 1.81 electrons, and the two across it 1.82 each on average. These counts move charge from anions to cations, so they compare only between sites with like neighbours, and to about 0.03 electron. In our tests an imbalance of under 0.2 electron followed the gradient poorly.", "Where the asymmetry is near 1, Vzz's sign and axis say little."]}, "run_times": {"this_property": ["r²SCAN+rVV10 single point with electric field gradients (18 atoms, 81 k-points): 18 s on 16 vCPUs (Intel Xeon).", "r²SCAN+rVV10 single point (18 atoms, 81 k-points): 45 s on 16 vCPUs (Intel Xeon).", "Together these used 17 vCPU-minutes."]}}